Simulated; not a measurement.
{"conductor": "Cu (fcc)", "space_group": "Fm-3m (225)", "shape": "a free-standing (100) film", "atoms_in_the_bare_cut's_repeat": "Cu6", "cover_on_the_upper_face": "O", "nominal_thickness_nm_at_r²SCAN's_lattice": 1.07, "series": ["The (100) films of Cu (fcc), with O on the upper face", "Covers on the 1.07 nm (100) film of Cu (fcc)"], "about": "The ballistic conductance counts the channels that are open along the current, with the atoms at rest. It's the most that this perfect periodic structure could pass, with ideal contacts, and isn't a resistivity: a real line conducts far less once it's longer than a mean free path, and roughness can scatter its surface's states most.", "method": "Plane-wave PAW DFT in VASP, in r²SCAN, PBEsol and RPBE, at 450 eV, with the datasets O and Cu, about 13 Å of vacuum and no dipole correction. The structure is r²SCAN's, and in PBEsol and RPBE it's scaled evenly to that method's own bulk volume, without being relaxed again. The self-consistent run, which gives the work function, has a Gaussian smearing of 0.06 eV, and k-points that span 96 Å or more. In its fixed potential we took the bands and their slopes at 292 k-points in r²SCAN, on a mesh that is 2 times as fine near the Fermi level. Our own script then continued each level linearly across its cell of that mesh, found the chemical potential at 300 K, and averaged the number of open channels over the electrons' energies. The bulk's values are calculated likewise, along the same direction. The nominal thickness is that of a layer that holds the conductor's atoms at the bulk's mean volume for an atom. The adsorption energy is over the bare film and half of a molecule of O2, at 0 K and with no zero-point energy, so a negative one binds. 1 fΩ m² is 10⁻¹⁵ Ω m², and one quantum is 77.5 µS.", "structure_found_by": "It's a flat cut through the crystal. It keeps r²SCAN's bulk lattice along its plane, in the shortest repeat. PBEsol relaxed all its atoms, both as cut and from a shaken start with no symmetry. The shaken one ended no lower, to within 4 meV, so r²SCAN then relaxed the other. Longer repeats and other packings weren't searched, so it needn't be the lowest form, and a real film might reconstruct or break up. One O atom in each 2 of those repeats was then set on the upper face at 6 places in turn, and the whole film was shaken and relaxed in PBEsol. Those ended up to 0.00 eV apart, and r²SCAN relaxed the lowest, in any symmetry that it nearly had and that cost it no energy. Other coverages, other orders and starts beneath the face weren't tried. The cover has one atom in every 2 repeats of the bare film, or 7.8 per nm². It's perfectly ordered, so it changes the bands but scatters nothing. Its atoms lie 3.6 Å apart, in rows that are 3.6 Å apart and run at 45° to [011] and 0° to [001]. r²SCAN's relaxation has 0.1 eV of smearing, and k-points that span 40 Å or more. With those it also tried a start with parallel moments and one with mixed signs. No moment of 0.1 μB stayed that lowers the cell by 3 meV, so the final runs start with no spin.", "tests": "Our sums gave free electrons' exact conductance within 1% in one, two and three dimensions, but they can miscount at a node or a small gap, usually upwards, unless the mesh there is very fine. Several metals' bulk conductances are within about 1% of those that a second code, our DFT code, gave by another method, and CoSi's and CuAl2's within 3%. A finer mesh moved most tested bulks' by at most about 1%. In seven films, of Cu, Ru, Mo, NiAl, MoP, CoSi and NbAs, a cutoff of 600 eV, 5 Å more vacuum, denser k-points or a finer mesh for the bands moved r²SCAN's conductance by at most 1.1%, its excess energy by 0.4% and its work function by 0.03 eV (0.7%). ", "lab_check": "The conductance hasn't been checked against measurements. The work functions missed our check, on 24 clean faces of ten elements, in films of 1.5 nm or more, against Derry, Kern and Worth's recommended values (as arXiv:1902.07811 quotes them). On average r²SCAN's were 0.28 eV (5.9%) off, PBEsol's 0.20 eV (4.2%) and RPBE's 0.41 eV (8.7%), mostly too low, where our mark was 5%. Their changes between faces were 38 to 43% off, against a mark of 35%, though about 89% had the right sign.", "results": {"r²SCAN": {"ballistic_conductance_along": {"[011]": {"in_quanta_of_2e2_over_h_per_nm_of_width": 12.5, "per_area_of_the_cross_section_per_fOhm_m2": 0.901, "the_bulk's_per_fOhm_m2": 1.17, "over_the_bulk's": 0.767, "over_the_bare_film's": 0.791, "quanta_with_the_chemical_potential_shifted_by_eV": {"-0.2": 11.9, "-0.1": 12.0, "+0.1": 12.7, "+0.2": 11.4}, "conductivity_over_the_bulk's_if_all_states_had_one_lifetime": 0.604}, "[001]": {"in_quanta_of_2e2_over_h_per_nm_of_width": 11.2, "per_area_of_the_cross_section_per_fOhm_m2": 0.809, "the_bulk's_per_fOhm_m2": 1.11, "over_the_bulk's": 0.731, "over_the_bare_film's": 0.796, "quanta_with_the_chemical_potential_shifted_by_eV": {"-0.2": 10.6, "-0.1": 10.7, "+0.1": 11.4, "+0.2": 10.4}, "conductivity_over_the_bulk's_if_all_states_had_one_lifetime": 0.604}}, "density_of_states_at_the_chemical_potential_per_eV_and_atom_of_the_conductor": 0.3, "the_bulk's_density_of_states": 0.282, "mean_of_the_two_faces'_work_functions_eV": 4.81, "adsorption_energy_eV_per_atom": -2.05}, "PBEsol": {"lengths_scaled_by": 0.9966, "ballistic_conductance_along": {"[011]": {"in_quanta_of_2e2_over_h_per_nm_of_width": 12.5, "per_area_of_the_cross_section_per_fOhm_m2": 0.904, "the_bulk's_per_fOhm_m2": 1.18, "over_the_bulk's": 0.764, "over_the_bare_film's": 0.791, "quanta_with_the_chemical_potential_shifted_by_eV": {"-0.2": 11.9, "-0.1": 12.0, "+0.1": 12.8, "+0.2": 11.5}, "conductivity_over_the_bulk's_if_all_states_had_one_lifetime": 0.599}, "[001]": {"in_quanta_of_2e2_over_h_per_nm_of_width": 11.3, "per_area_of_the_cross_section_per_fOhm_m2": 0.817, "the_bulk's_per_fOhm_m2": 1.12, "over_the_bulk's": 0.731, "over_the_bare_film's": 0.8, "quanta_with_the_chemical_potential_shifted_by_eV": {"-0.2": 10.7, "-0.1": 10.8, "+0.1": 11.5, "+0.2": 10.5}, "conductivity_over_the_bulk's_if_all_states_had_one_lifetime": 0.599}}, "density_of_states_at_the_chemical_potential_per_eV_and_atom_of_the_conductor": 0.318, "the_bulk's_density_of_states": 0.295, "mean_of_the_two_faces'_work_functions_eV": 4.92, "adsorption_energy_eV_per_atom": -1.98}, "RPBE": {"lengths_scaled_by": 1.0272, "ballistic_conductance_along": {"[011]": {"in_quanta_of_2e2_over_h_per_nm_of_width": 11.7, "per_area_of_the_cross_section_per_fOhm_m2": 0.823, "the_bulk's_per_fOhm_m2": 1.12, "over_the_bulk's": 0.736, "over_the_bare_film's": 0.75, "quanta_with_the_chemical_potential_shifted_by_eV": {"-0.2": 10.9, "-0.1": 11.2, "+0.1": 11.7, "+0.2": 10.6}, "conductivity_over_the_bulk's_if_all_states_had_one_lifetime": 0.579}, "[001]": {"in_quanta_of_2e2_over_h_per_nm_of_width": 10.6, "per_area_of_the_cross_section_per_fOhm_m2": 0.746, "the_bulk's_per_fOhm_m2": 1.05, "over_the_bulk's": 0.71, "over_the_bare_film's": 0.759, "quanta_with_the_chemical_potential_shifted_by_eV": {"-0.2": 9.76, "-0.1": 10.2, "+0.1": 10.5, "+0.2": 9.89}, "conductivity_over_the_bulk's_if_all_states_had_one_lifetime": 0.579}}, "density_of_states_at_the_chemical_potential_per_eV_and_atom_of_the_conductor": 0.334, "the_bulk's_density_of_states": 0.309, "mean_of_the_two_faces'_work_functions_eV": 4.7, "adsorption_energy_eV_per_atom": -1.51}}, "agreement_on_the_conductance_per_area": {"[011]": {"range_across_methods_as_percent_of_their_mean": 9, "it_is": "below the bulk's in every method"}, "[001]": {"range_across_methods_as_percent_of_their_mean": 9, "it_is": "below the bulk's in every method"}}, "inside_the_film": {"about": "In r²SCAN. The shares of the conductance along [011] weigh each state by its projections on the atoms' spheres, which favour d orbitals.", "layers": 6, "spacings_of_the_top_layers_in_the_bulk_and_here_A": [[1.788, 1.897], [1.788, 1.787], [1.788, 1.804]], "the_cover": {"atoms_per_nm2": 7.8, "height_over_the_conductor's_highest_atom_A": 0.7, "bonds_within_1.25_times_its_shortest_A": {"Cu": [1.92, 1.92, 1.92, 1.92]}, "percent_of_the_conductance": 4.4}, "percent_of_the_conductance_by_layer_from_the_top": [["Cu2", 13.4], ["Cu2", 14.9], ["Cu2", 17.6], ["Cu2", 17.3], ["Cu2", 16.8], ["Cu2", 15.7]]}, "structure_in_r²SCAN": {"repeat_A": [[2.5284, 2.5284, 0.0], [-2.5284, 2.5284, 0.0]], "currents'_directions": {"[011]": [1.0, 0.0, 0.0], "[001]": [0.707, 0.707, 0.0]}, "atoms_A": [["Cu", 1.225, 1.266, 7.506], ["Cu", -0.039, 0.002, 9.244], ["Cu", 1.225, 1.266, 11.052], ["Cu", -0.039, 0.002, 12.854], ["Cu", 1.225, 1.266, 14.617], ["Cu", -0.039, 0.002, 16.538], ["Cu", 1.225, 3.794, 7.504], ["Cu", -0.039, 2.53, 9.244], ["Cu", 1.225, 3.794, 11.047], ["Cu", -0.039, 2.53, 12.854], ["Cu", 1.225, 3.794, 14.664], ["Cu", -0.039, 2.53, 16.538], ["O", 1.225, 1.266, 17.236]]}, "run_times": ["r²SCAN relaxation of a bulk crystal, in VASP (1 atoms): 18 s on 16 vCPUs (AMD EPYC).", "r²SCAN bands of a bulk crystal, in VASP (1 atoms): 175 s on 16 vCPUs (AMD EPYC).", "PBEsol relaxation of a bulk crystal, in VASP, 2 runs (1 atoms): 5 to 10 s each on 16 vCPUs (AMD EPYC).", "PBEsol bands of a bulk crystal, in VASP (1 atoms): 83 s on 16 vCPUs (AMD EPYC).", "RPBE relaxation of a bulk crystal, in VASP, 2 runs (1 atoms): 6 to 14 s each on 16 vCPUs (AMD EPYC).", "RPBE bands of a bulk crystal, in VASP (1 atoms): 78 s on 16 vCPUs (AMD EPYC).", "PBEsol relaxation of a film, in VASP, 9 runs (6 to 13 atoms): 62 to 2,464 s each on 16 vCPUs (AMD EPYC, Intel Xeon).", "r²SCAN relaxation of a film, in VASP, 2 runs (6 to 13 atoms): 300 to 765 s each on 16 vCPUs (AMD EPYC, Intel Xeon).", "r²SCAN single point of a film, in VASP, 5 runs (6 to 13 atoms): 128 to 541 s each on 16 vCPUs (AMD EPYC, Intel Xeon).", "r²SCAN bands of a film, in VASP, 2 runs (6 to 13 atoms): 941 to 2,742 s each on 16 vCPUs (AMD EPYC).", "r²SCAN single point of a bulk crystal, in VASP (1 atoms): 98 s on 16 vCPUs (AMD EPYC).", "PBEsol bands of a film, in VASP, 2 runs (6 to 13 atoms): 354 to 1,444 s each on 16 vCPUs (AMD EPYC).", "PBEsol single point of a bulk crystal, in VASP (1 atoms): 50 s on 16 vCPUs (AMD EPYC).", "RPBE bands of a film, in VASP, 2 runs (6 to 13 atoms): 503 to 833 s each on 16 vCPUs (AMD EPYC).", "RPBE single point of a bulk crystal, in VASP (1 atoms): 128 s on 16 vCPUs (AMD EPYC).", "PBEsol relaxation of a film, in VASP, which ended unfinished (13 atoms): 3,527 s on 16 vCPUs (AMD EPYC).", "r²SCAN relaxation of a molecule, in VASP, 2 runs (2 atoms): 24 to 63 s each on 16 vCPUs (AMD EPYC).", "r²SCAN single point of a molecule, in VASP (2 atoms): 34 s on 16 vCPUs (AMD EPYC).", "PBEsol single point of a film, in VASP (6 atoms): 151 s on 16 vCPUs (AMD EPYC).", "PBEsol relaxation of a molecule, in VASP, 2 runs (2 atoms): 14 to 30 s each on 16 vCPUs (AMD EPYC).", "PBEsol single point of a molecule, in VASP (2 atoms): 14 s on 16 vCPUs (AMD EPYC).", "RPBE single point of a film, in VASP (6 atoms): 118 s on 16 vCPUs (AMD EPYC).", "RPBE relaxation of a molecule, in VASP, 2 runs (2 atoms): 17 to 28 s each on 16 vCPUs (AMD EPYC).", "RPBE single point of a molecule, in VASP (2 atoms): 13 s on 16 vCPUs (AMD EPYC)."]}